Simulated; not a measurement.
{"formula": "Na2Mn2(C2O4)(SO3)2·2H2O", "space_group": "C2/c", "property": "orbital make-up of the electronic states", "method": {"name": "r²SCAN+U+rVV10 (U = 1.7 eV on Mn), with Löwdin's projections of the states", "program": "our DFT code", "known_error": "In our tests on eleven compounds of Cr to Ni, VASP's U, which acts on other orbitals than our DFT code's, gave the d states 1 to 9 points more of the valence edge, in one made the lowest empty state another band's, and moved the d states' centre up by up to 0.4 eV and the anion's p down by up to 0.6 in the five where those were compared, while another choice of orbitals often changes a share by 10 to 60% of itself."}, "notes": ["Our DFT code projects the states on free atoms' orbitals, made orthogonal by Löwdin's method, and our own script averages over energy, so counts and shares are approximate.", "A shell's centre is the mean energy of the middle 80% of its filled states, over all its element's atoms, and its marks are the means around their 10% and 90% points. Its count includes its share of the bonds, so a formally empty shell has one too.", "Energies are from the valence-band top, and states are counted down to −12 eV. A shell may have gaps between its marks, so its centre is a mean and needn't be a level. Weight in a distant band can pull a mark far out, and the centre too.", "The U lowers the filled states of the shell that it acts on and raises the empty ones, so these figures depend on its size.", "The shares of the highest filled and the lowest empty state are means over any states that are degenerate with them. Those within 0.3 eV can differ, since a flatter band nearby can outweigh that state.", "The rest of the states lies in shells that aren't named, such as most elements' outer s, or in no orbital, as between the atoms. Most metals' empty p shells aren't projected on, so their neighbours' counts and shares take in part of that weight.", "The remaining notes are on the crystal's structure and ground state.", "In our tests on oxides of divalent Mn or Ni, the gap in r²SCAN with a U was mostly too narrow, by up to 1.8 eV.", "r²SCAN+U+rVV10 can choose the wrong magnetic order, or give one to a crystal that really has none."], "caution": "Some of these results are doubtful; see the notes after them.", "structure": {"cell": {"a": 17.078, "b": 6.262, "c": 11.387, "beta": 114.94}, "sites": [["Na", "8f", 0.0882, 0.178, 0.0984], ["Mn", "8f", 0.1852, 0.3951, 0.8632], ["H", "8f", 0.0758, 0.2384, 0.528], ["H", "8f", 0.0943, 0.163, 0.4132], ["C", "8f", 0.0007, 0.3653, 0.8186], ["S", "8f", 0.2417, 0.1295, 0.3588], ["O", "8f", 0.0574, 0.1339, 0.4579], ["O", "8f", 0.0714, 0.3622, 0.676], ["O", "8f", 0.0732, 0.3647, 0.9131], ["O", "8f", 0.159, 0.2588, 0.3328], ["O", "8f", 0.227, 0.9482, 0.7237], ["O", "8f", 0.2309, 0.074, 0.9286]], "relaxed_in": "r²SCAN+U+rVV10 (U = 1.7 eV on Mn)", "starting_structure": "a measured one from the Crystallography Open Database"}, "values": {"filled_shells": {"Mn 3d": {"electrons_per_atom": 5.2, "centre_eV": -2.24, "lower_mark_eV": -4.8, "upper_mark_eV": -0.4}, "H 1s": {"electrons_per_atom": 0.4, "centre_eV": -7.83, "lower_mark_eV": -8.7, "upper_mark_eV": -4.9}, "C 2p": {"electrons_per_atom": 1.8, "centre_eV": -7.6, "lower_mark_eV": -12.0, "upper_mark_eV": -4.0}, "S 3p": {"electrons_per_atom": 2.1, "centre_eV": -5.76, "lower_mark_eV": -7.8, "upper_mark_eV": -1.0}, "O 2p": {"electrons_per_atom": 4.9, "centre_eV": -4.46, "lower_mark_eV": -8.2, "upper_mark_eV": -1.7}}, "shares_within_0.3_eV_of_the_valence_band_top_percent": {"Mn 3d": 45, "O 2p": 43, "S 3p": 4, "the rest": 8}, "shares_within_0.3_eV_of_the_conduction_band_bottom_percent": {"O 2p": 47, "C 2p": 47, "Mn 3d": 1, "the rest": 5}, "shares_of_the_highest_filled_state_percent": {"O 2p": 44, "Mn 3d": 42, "S 3p": 5, "the rest": 8}, "shares_of_the_lowest_empty_state_percent": {"O 2p": 47, "C 2p": 46, "Mn 3d": 1, "the rest": 5}}, "ground_state": {"method": "r²SCAN+U+rVV10", "program": "our DFT code", "energy_above_hull_meV_per_atom": 94, "magnetic_order": "antiferromagnetic"}, "notes_on_the_results": {"notes": ["What a shell has below the lowest energy that is counted, as in the 2s bands of N, O and F, is left out, so its count can be short. That limit may run through a band here, so the marks and centres of C 2p may depend on it."]}, "run_times": {"this_property": ["Our DFT code, r²SCAN+U+rVV10 single point with density of states (96 atoms, 3×3×3 k-mesh, 210-point k-mesh for the density of states, spin-polarised): 16 min on 16 vCPUs (AMD EPYC)."]}}